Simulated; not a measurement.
{"formula": "Sc3Zr3RhTe2", "space_group": "P-62m", "property": "optical response and colour of a metal", "method": {"name": "r²SCAN", "program": "dft", "known_error": "In our tests on 21 metals, its reflectance near 633 nm missed the measured one by 4 percentage points in the median, but by 19 to 28 in copper, TiN and AuAl₂, and in an earlier test by 38 in VN."}, "notes": ["The spectrum is that of independent particles, without local fields or spin–orbit coupling. The free electrons' damping isn't calculated, but taken as 0.1 eV. The transitions between bands are smeared by 0.1 eV, and their lifetimes, which would smooth peaks and dips, are left out.", "A reflectance is a flat surface's at normal incidence, and the colour is that of its mirror reflection in daylight. They and ε are means over polarisations. The film is free-standing and has that mean ε, and the sunlight is AM1.5G. The sphere is far smaller than the wavelength, and a value for a range is a mean over photon energy. The dip is the lowest clear local minimum from 390 to 750 nm, and its place is only rough.", "The lowest plasmon is taken as the first energy at which ε₁ rises through zero with an ε₂ under 2, or under 5 if that zero is sharp. The strongest peak of energy loss can lie far higher. Over 8 eV ε₁ often grazes zero, so the plasmon can be many eV wide, and another zero could have counted. Its energy hasn't been tested against measurement."], "values": {"unscreened_plasma_energy_of_free_electrons_eV": 2.9, "least_unscreened_plasma_energy_over_polarisations_eV": 1.76, "polarisation_of_plasmon_and_onset": "along c", "lowest_plasmon_eV": 16.28, "interband_onset_eV": null, "reflectance_percent": {"450 nm": 43, "550 nm": 51, "633 nm": 52, "650 nm": 52}, "permittivity_at_633_nm": {"ε1": -0.14, "ε2": 15}, "dip_in_reflectance": {"wavelength_nm": 480, "reflectance_percent": 40}, "interband_ε2": {"0.5 eV": 62, "0.75 eV": 40, "1 eV": 37, "1.25 eV": 33, "1.5 eV": 23, "2 eV": 15, "3 eV": 12, "5 eV": 8.1}, "plasmonic_quality_−ε1/ε2_at_633_nm": 0.01, "colour_CIELAB": {"L*": 76, "a*": 1, "b*": 8, "C*": 8}, "sunlight_absorbed_by_an_opaque_piece_percent": 45, "daylight_through_a_10_nm_film_percent": 31, "width_of_hyperbolic_range_eV": 0.0, "absorption_of_a_small_sphere_in_water_um2_per_um3": {"400 to 700 nm": 17, "700 to 1350 nm": 5.4}, "mean_interband_ε2_from_800_to_2500_nm": 37}, "structure": {"cell": {"a": 7.876, "c": 3.687}, "sites": [["Sc", "3f", 0.3998, 0, 0], ["Zr", "3g", 0.7544, 0, 0.5], ["Rh", "1a", 0, 0, 0], ["Te", "2d", "1/3", "2/3", 0.5]], "relaxed_in": "r²SCAN", "starting_structure": "a calculated one from the Open Quantum Materials Database"}, "ground_state": {"method": "r²SCAN", "program": "dft", "energy_above_hull_meV_per_atom": 34, "magnetic_order": "none"}, "notes_on_the_results": {"notes": ["The free electrons' plasma energy is 2.90 eV (1.8 across c and 4.4 along c). The plasmon is given for light polarised along c, where the crystal conducts best. That polarisation's ε₁ first rises through zero at 0.96 eV, but with an ε₂ of 30 that is too damped to count as a plasmon. The lowest zero that is sharp, or has little loss, is the plasmon at 16.28 eV.", "Up to 8 eV, the mean ε₂ of the transitions between bands has a local peak of 14 at 3.5 eV. For light polarised along c, the ε₂ of the transitions between bands is already over 1 at 0.3 eV, the lowest energy that is looked at, so no onset is given. A clear window, in which it stays under 1 just above the plasmon, is looked for only where the plasmon lies under 5 eV.", "At 633 nm, by axis, ε is 4.5 + 15i across c and −9.5 + 14i along c. Depending on the polarisation, it reflects 45% across c and 65% along c, a contrast of 19 points by the unrounded values.", "Between 0.5 and 5 eV, a small sphere of it in water absorbs with its most prominent peak at 2.43 eV, where its cross-section for each volume is 21 μm² per μm³ and ε is −1.2 + 7.3i for the polarisation that absorbs most. By 5 eV that cross-section has risen further, to 52. The sphere's plasmon needs ε₁ near −3.5 and a small ε₂.", "From 1.68 eV to 2.48 eV, ε₁ is negative for one polarisation and positive for another, and that is the widest of several such stretches. But to count as hyperbolic it has to be larger in size than ε₂ in both, and no such range is 0.05 eV wide. Within that stretch it comes nearest at 2.00 eV, where ε is 4.9 + 16i across c and −8.7 + 14i along c."]}, "run_times": {"this_property": ["r²SCAN single point with independent-particle optics (9 atoms, 432 k-points, 154 bands, k·p interpolation between the k-points): 1.9 min on 4 vCPUs (AMD EPYC)."]}}